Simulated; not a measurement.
{"step": "Al–O + H₂ → Al–H + H–O", "site": "one of the stack's own Al–O bonds", "place": "1.2 Å into the amorphous Al₂O₃ from interface 1, the upper cation-terminated (001) face of GaAs under Al₂O₃", "stack": "Al₂O₃ on Ga-terminated GaAs(001)", "series": ["the reactions of one bond (at Al200–O114, one of the stack's own Al–O bonds) in a stack of Al₂O₃ on Ga-terminated GaAs(001), by the reagent", "the step X–Y + H₂ → X–H + H–Y (X and Y are the bond's own atoms), at the bonds of one interface in a stack of Al₂O₃ on Ga-terminated GaAs(001), at interface 1, the upper cation-terminated (001) face of GaAs under Al₂O₃"], "model": "The clean cell has 257 atoms and is 11.3 × 11.3 Å in the plane. It repeats 18 Å of GaAs and 13 Å of amorphous Al₂O₃, with no vacuum. The cell is a periodic stack of 18 Å of GaAs(001), at its own r²SCAN lattice in the plane, and 13 Å of amorphous Al₂O₃, of about 3.2 g/cm³. The channel's two faces have 31 Ga–O and 2 Ga–H bonds. The film has just enough oxygen to close every shell. The learned potentials NEP89 and PET-MAD melted the film and cooled it over about 140 ps, with restraints that kept the faces' chosen bonds, the layers and a small dipole, and kept it from crystallising. It was chosen from several such quenches for a clean gap and a weak field in the channel, in r²SCAN. r²SCAN made and undid 24 defects in it, to let it settle, and relaxed its atoms and its period. A real interface has many local structures, and this is only one model.", "method": "Plane-wave PAW DFT in our DFT code, with waves that fade out about a cutoff of 510 eV and end at 561, the one k-point (¼, ¼, ¼) and 0.01 eV of Gaussian smearing. A model of springs sketched routes for this step, with its possible partners and the sides from which they meet. PET-MAD and another learned potential followed those, and proposed 2 routes. The meta-GGA r²SCAN took a single point at each one's top, and relaxed the ends of each, with all atoms free in a fixed lattice. It ran a climbing-image nudged elastic band of five inner images on 2 of them, and the one with about the lowest top is given, with a preference for the named bonds and for low ends. The screened hybrid HSE06 then relaxed that route's ends and band again. The values in the double range-separated hybrid HISS are single points on HSE06's structures. The values in r²SCAN+rVV10 and the GGA RPBE are single points on r²SCAN's structures. The periodic images of each stage's fitted dipole are removed by this study's own model of layered dielectrics. Every functional's start, top and end were solved with a search for lower electronic states. This is one step at one site of one model, and another mechanism can be lower. The energies have no vibrations, tunnelling or temperature.", "known_errors": "Against 10 measured activation energies of H₂'s reaction with dangling bonds and of the H's loss, with zero-point terms, HSE06 was 0.35 eV off on average (16% of their size). That missed our marks, but beat predicting no change between like cases. The others' mean misses were: HISS 0.36 eV (17%), r²SCAN 0.39 eV (18%). At the Si and Ge of a channel, its barriers counted from H₂ in the gas were on average 0.33 eV too low (21%), and its energies to free an H atom 0.48 eV too high (18%). Some of the measured barriers count from H₂ dissolved in the oxide, which could move that first error by 0.1 eV (6%) either way. Those are all in Si, SiGe, SiC or SiO₂, and no other material's, passivant's or step's energy was checked. In 162 cases drawn at random, a wider search from another seed found a top over 0.1 eV lower in r²SCAN for 11, by up to 1.05 eV (65% of its barrier). In 124 cases, VASP's r²SCAN barrier on the same structures differed by 0.01 eV on average (0.9%).", "conventions": "The reaction energy is the end's less the start's. Each is this route's own local minimum, with the reactants or the products side by side, and their lowest form can lie well under it. Atoms keep their numbers in the clean stack, but for added ones and the site's own H, which follow those, and z runs across the layers. Each near atom is given in one periodic image, so a bond may cross the cell's edge. An IAO charge is an atom's charge in our DFT code's intrinsic atomic orbitals.", "bonds_in_HSE06": {"broken": ["O114–Al200", "H258–H259"], "formed": ["Ga102–H258", "O114–H259", "Al200–H258"]}, "barrier_eV": {"HSE06": 0.67, "HISS": 0.62, "r²SCAN": 0.77, "r²SCAN+rVV10": 0.77, "RPBE": 0.93}, "reverse_barrier_eV": {"HSE06": 0.23, "HISS": 0.09, "r²SCAN": 0.24, "r²SCAN+rVV10": 0.25, "RPBE": 0.47}, "reaction_energy_eV": {"HSE06": 0.44, "HISS": 0.53, "r²SCAN": 0.53, "r²SCAN+rVV10": 0.53, "RPBE": 0.46}, "eV over the neutral site alone and H₂ in the gas": {"start": {"HSE06": 0.66, "HISS": 0.59, "r²SCAN": 0.59, "r²SCAN+rVV10": 0.48, "RPBE": 1.01}, "top": {"HSE06": 1.34, "HISS": 1.21, "r²SCAN": 1.36, "r²SCAN+rVV10": 1.26, "RPBE": 1.94}, "end": {"HSE06": 1.11, "HISS": 1.13, "r²SCAN": 1.12, "r²SCAN+rVV10": 1.01, "RPBE": 1.46}}, "agreement_of_the_functionals": {"spread_of_the_barrier": "0.31 eV, or 46% of HSE06's barrier", "all_give_the_reaction_energy_one_sign": true}, "paths": {"HSE06": {"distance_along_it_angstrom": [0.0, 2.26, 3.67, 6.08, 8.39, 9.92, 11.49], "uncorrected_energy_eV": [0.0, 0.18, 0.21, 0.38, 0.67, 0.5, 0.45], "lengths_angstrom": {"Ga102–H258": [3.61, 3.36, 3.3, 3.31, 2.48, 1.73, 1.7], "O114–Al200": [1.95, 3.07, 2.98, 3.26, 3.45, 3.36, 3.3], "O114–H259": [1.98, 1.87, 0.99, 0.96, 0.97, 0.96, 0.96], "Al200–H258": [4.02, 3.73, 3.28, 3.17, 2.58, 1.89, 1.8], "H258–H259": [0.74, 0.75, 1.42, 3.6, 3.27, 3.18, 3.15]}}, "r²SCAN": {"distance_along_it_angstrom": [0.0, 1.85, 3.52, 5.66, 7.8, 9.38, 11.42], "uncorrected_energy_eV": [0.0, 0.22, 0.33, 0.41, 0.77, 0.62, 0.53], "lengths_angstrom": {"Ga102–H258": [3.61, 3.37, 3.27, 3.33, 2.88, 1.72, 1.7], "O114–Al200": [1.95, 3.03, 2.97, 3.19, 3.37, 3.47, 3.31], "O114–H259": [1.98, 1.87, 1.03, 0.96, 0.97, 0.97, 0.97], "Al200–H258": [3.99, 3.73, 3.26, 3.17, 2.67, 2.15, 1.81], "H258–H259": [0.74, 0.75, 1.29, 3.14, 3.45, 3.19, 3.16]}}}, "hydrogen's_vibrations_in_r²SCAN": {"moving_atoms_with_all_others_held": ["H258", "H259"], "harmonic_modes_per_cm": {"start": [242, 391, 427, 462, 784, 4402], "top": [254, 747, 924, 1003, 1360, 3589], "end": [381, 905, 984, 1232, 1580, 3579], "H₂ in the gas": [4437]}, "note": "The top's unstable mode needs atoms that are held here, so it isn't among these, and the top's zero-point term keeps a mode too many.", "zero_point_energy_to_add_eV": {"barrier": {"H": 0.072, "D": 0.051}, "top_over_H₂_in_the_gas": {"H": 0.21, "D": 0.15}, "reverse_barrier": {"H": -0.049, "D": -0.034}, "reaction_energy": {"H": 0.121, "D": 0.086}}}, "rates": {"about": "Estimates as (kT/h) exp(−barrier/kT), with any zero-point term above, and with no entropy or tunnelling. They are for atoms that already lie as at that end, so the supply of a reactant isn't in them. A barrier under 0.15 eV has none, nor has a path with no top between its ends, or an end that is held or that lies over a dip. The isotope ratio is from the harmonic partition functions of the modes above. An error of 0.1 eV is a factor of 18 at 125 °C, and of 6 at 400 °C.", "forward at 125 °C": {"log10_per_second": {"HSE06": 3.5, "HISS": 4.2, "r²SCAN": 2.3, "r²SCAN+rVV10": 2.3, "RPBE": 0.2}, "spread_in_decades": 4.0, "rate_over_that_with_D_for_every_moving_H": 0.8}, "forward at 400 °C": {"log10_per_second": {"HSE06": 7.6, "HISS": 8.0, "r²SCAN": 6.8, "r²SCAN+rVV10": 6.8, "RPBE": 5.6}, "spread_in_decades": 2.4, "rate_over_that_with_D_for_every_moving_H": 1.0}, "reverse at 125 °C": {"log10_per_second": {"HSE06": 10.6, "r²SCAN": 10.5, "r²SCAN+rVV10": 10.4, "RPBE": 7.6}, "spread_in_decades": 3.0, "rate_over_that_with_D_for_every_moving_H": 1.4}, "reverse at 400 °C": {"log10_per_second": {"HSE06": 11.8, "r²SCAN": 11.7, "r²SCAN+rVV10": 11.6, "RPBE": 10.0}, "spread_in_decades": 1.8, "rate_over_that_with_D_for_every_moving_H": 1.1}}, "electrons_in_HSE06": {"gap of GaAs, eV": 1.25, "start": {"iao_charges": {"H258": -0.02, "H259": 0.05, "O114": -0.87, "Al200": 1.32}}, "top": {"iao_charges": {"H258": -0.3, "H259": 0.38, "O114": -0.74, "Al200": 1.33}}, "end": {"iao_charges": {"H258": -0.22, "H259": 0.37, "O114": -0.75, "Al200": 1.24}}}, "ends_in_HSE06": {"start": [{"atom": "H258", "bonds_angstrom": {"H259": 0.741}}, {"atom": "H259", "bonds_angstrom": {"H258": 0.741}}, {"atom": "O114", "bonds_angstrom": {"Al167": 1.809, "Ga102": 1.819, "Al200": 1.945}, "bond_angles_degrees": [93.9, 99.7, 154.8]}, {"atom": "Al200", "bonds_angstrom": {"O152": 1.792, "O105": 1.845, "O242": 1.883, "O114": 1.945, "O155": 1.956}}], "end": [{"atom": "H258", "bonds_angstrom": {"Ga102": 1.704, "Al200": 1.805}, "bond_angles_degrees": [99.7]}, {"atom": "H259", "bonds_angstrom": {"O114": 0.962}}, {"atom": "O114", "bonds_angstrom": {"H259": 0.962, "Al167": 1.819, "Ga102": 1.977}, "bond_angles_degrees": [115.5, 118.2, 123.6]}, {"atom": "Al200", "bonds_angstrom": {"O152": 1.8, "H258": 1.805, "O105": 1.817, "O242": 1.869, "O155": 1.877}}]}, "near_atoms_in_HSE06_angstrom": {"start": {"H259": [-2.18, 2.8, 0.24], "O114": [-1.94, 0.87, 0.63], "O108": [1.88, -1.34, 0.35], "Al167": [-0.7, 1.24, 1.88], "Ga102": [-2.53, 0.21, -0.96], "O168": [0.94, 0.56, 2.54], "As94": [-0.86, -1.13, -2.08], "Ga98": [2.97, 0.14, -0.23], "O152": [-1.64, -0.25, 2.62], "O111": [0.52, 2.46, 1.09], "As89": [1.95, 1.73, -1.87], "H258": [-1.94, 3.45, 0.51], "Ga81": [0.54, 0.4, -3.4], "Ga99": [0.75, 3.4, -0.49], "O105": [-3.77, -0.85, 0.07], "Al170": [-1.0, -1.48, 3.57], "Al200": [-3.17, -0.2, 1.69], "O163": [-1.69, 2.33, 3.01], "As93": [-3.73, 1.85, -2.21], "As96": [-0.9, 4.5, -2.01], "O155": [-3.81, -1.86, 2.5], "Al147": [-3.51, 2.61, 2.97], "O242": [-4.33, 1.19, 2.22], "O116": [-1.33, 5.5, 1.03], "O179": [-3.4, 4.32, 2.56], "Al246": [-1.86, 5.11, 2.75], "H115": [5.63, 2.21, 0.22], "Ga104": [-2.55, 5.5, -0.5], "O106": [-4.12, 4.66, 0.1], "Al175": [-5.52, -1.82, 2.28]}, "top, those over 0.1 Å from the start": {"H259": [0.0, 0.0, 0.0], "O114": [-0.72, 0.63, 0.11], "O108": [1.76, -1.27, 0.27], "Al167": [-0.87, 1.38, 1.77], "Ga102": [-2.32, 0.24, -0.87], "O168": [0.81, 0.63, 2.43], "As94": [-0.88, -1.16, -2.26], "O152": [-1.85, -0.25, 2.35], "O111": [0.4, 2.76, 1.22], "H258": [-2.49, 1.85, 1.01], "Ga99": [0.68, 3.52, -0.45], "O105": [-3.63, -0.73, 0.12], "Al170": [-1.15, -1.35, 3.47], "Al200": [-3.53, -0.35, 1.86], "O163": [-1.66, 2.19, 3.2], "As93": [-3.62, 1.89, -2.06], "O155": [-4.03, -1.98, 2.53], "O242": [-4.54, 1.1, 2.34], "O116": [-1.2, 5.61, 0.97], "O179": [-3.09, 4.28, 2.55], "Al246": [-1.57, 5.16, 2.72], "H115": [5.63, 2.42, 0.37], "Ga104": [-2.45, 5.62, -0.44], "O106": [-4.07, 4.84, 0.2], "Al175": [-5.74, -2.13, 2.2]}, "end, those over 0.1 Å from the start": {"H259": [0.02, 0.79, -0.43], "O114": [-0.79, 0.95, 0.06], "Al167": [-0.57, 1.33, 1.83], "Ga102": [-2.5, 0.34, -0.72], "As94": [-0.97, -1.16, -2.03], "O152": [-1.66, -0.23, 2.3], "O111": [0.62, 2.69, 1.23], "H258": [-2.89, 1.18, 0.72], "Al170": [-1.05, -1.39, 3.42], "Al200": [-3.38, -0.22, 1.75], "O155": [-3.9, -1.83, 2.56], "O242": [-4.46, 1.17, 2.39]}}, "other_routes_in_r²SCAN": ["It came to the given one's energies again."], "run_times": ["r²SCAN relaxation in our DFT code (257 atoms): 99 s on 16 vCPUs (AMD EPYC).", "r²SCAN single point with a search for lower states in our DFT code (257 atoms): 109 s on 32 vCPUs (AMD EPYC).", "sketches of the reaction's routes from a model of springs: 3 s on 2 vCPUs (AMD EPYC).", "searches for saddles and their ends with a learned potential, and not DFT (259 atoms): 27 s on one shared H100.", "r²SCAN single point in our DFT code, 2 runs (259 atoms): 123 to 145 s each on 16 vCPUs (Intel Xeon, Intel Xeon 6975P-C).", "r²SCAN relaxation of a reaction's end in our DFT code, 3 runs (259 atoms): 191 to 318 s each on 16 vCPUs (AMD EPYC, Intel Xeon).", "search of the reaction's routes with the learned potential PET-MAD (259 atoms): 1,319 s on 16 vCPUs (AMD EPYC).", "r²SCAN relaxation of a reaction's end in our DFT code (259 atoms): 18 s on one H100.", "r²SCAN elastic band in our DFT code, 2 runs (259 atoms): 133 to 157 s each on one H100.", "r²SCAN single point with a search for lower states in our DFT code, 3 runs (259 atoms): 15 to 18 s each on one H100.", "HSE06 relaxation in our DFT code (257 atoms): 25 s on one H200.", "HSE06 single point with a search for lower states in our DFT code (257 atoms): 46 s on one H200.", "HSE06 relaxation of a reaction's end in our DFT code, 2 runs (259 atoms): 21 to 22 s each on one H100.", "HSE06 elastic band in our DFT code (259 atoms): 328 s on one H100.", "HSE06 single point with a search for lower states in our DFT code, 3 runs (259 atoms): 49 to 55 s each on one H100.", "HISS single point with a search for lower states in our DFT code, 3 runs (259 atoms): 64 to 76 s each on one H100.", "HISS single point with a search for lower states in our DFT code (257 atoms): 120 s on one H200.", "RPBE single point with a search for lower states in our DFT code, 3 runs (259 atoms): 13 to 15 s each on one H100.", "RPBE single point with a search for lower states in our DFT code (257 atoms): 240 s on 32 vCPUs (Intel Xeon).", "r²SCAN+rVV10 single point with a search for lower states in our DFT code, 3 runs (259 atoms): 14 to 17 s each on one H100.", "r²SCAN+rVV10 single point with a search for lower states in our DFT code (257 atoms): 240 s on 32 vCPUs (Intel Xeon).", "r²SCAN displacements of hydrogen in our DFT code, 3 runs (259 atoms): 459 to 850 s each on 16 vCPUs (AMD EPYC 9R45, Intel Xeon)."]}